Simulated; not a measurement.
{"formula": "Y4AsTeSe2", "space_group": "P2/m", "property": "plasma frequency and Fermi velocity", "method": {"name": "r²SCAN+rVV10", "program": "The DFT code and BoltzTraP2 26.3.1", "known_error": "In our tests on 28 metals, its plasma frequencies missed the measured ones by 13% in the median and were mostly too high, most of all in the magnets Fe and FeSn, at 1.7 and 2.6 times the measured."}, "notes": ["BoltzTraP2 interpolated the bands from 2124 irreducible k-points. The sums over the Fermi surface are at 300 K, without spin–orbit coupling. The plasma frequency is Drude's, unscreened. All electrons are taken to have one mean free path λ, which isn't calculated. Correlations that make electrons heavier are left out."], "values": {"plasma_frequency_eV": 3.93, "rms_fermi_velocity_1e5_m_per_s": 6.27, "resistivity_times_mean_free_path_1e-16_ohm_m2": 21.2, "lowest_plasma_frequency_eV": 3.24, "highest_plasma_frequency_eV": 4.25, "resistivity_times_mean_free_path_along_best_axis_1e-16_ohm_m2": 18.4, "resistivity_times_mean_free_path_along_worst_axis_1e-16_ohm_m2": 30.0}, "structure": {"cell": {"a": 7.128, "b": 4.13, "c": 7.26, "beta": 109.28}, "sites": [["Y", "2m", 0.263, 0, 0.7767], ["Y", "2n", 0.2474, 0.5, 0.2296], ["As", "1a", 0, 0, 0], ["Te", "1f", 0, 0.5, 0.5], ["Se", "1e", 0.5, 0.5, 0], ["Se", "1g", 0.5, 0, 0.5]], "relaxed_in": "r²SCAN+rVV10", "starting_structure": "a calculated one from the Alexandria database"}, "ground_state": {"method": "r²SCAN+rVV10", "program": "dft", "energy_above_hull_meV_per_atom": 36, "magnetic_order": "none"}, "notes_on_the_results": {"notes": ["The plasma frequency is 4.25 eV along b, 4.21 at 4° from a and 3.24 at 4° from the normal to the ab plane, with a root mean square of 3.93. On their own k-mesh, these sums have 0.38 states per eV and atom at the Fermi level.", "The resistivity times λ is 18.4 × 10⁻¹⁶ Ω m² along b, 18.7 at 4° from a and 30.0 at 4° from the normal to the ab plane, with a harmonic mean of 21.2."]}, "run_times": {"this_property": ["r²SCAN+rVV10 single point with band energies, 7 runs (8 atoms, 240 k-points): from 9 s (bands at 288 k-points) to 42 s (bands at 2,124 k-points) on 16 vCPUs (AMD EPYC), summing to 2.0 min.", "BoltzTraP2, band interpolation and Boltzmann transport, 4 runs (8 atoms, 4 bands): from 4 s (113 irreducible k-points) to 24 s (2,124 irreducible k-points) on 4 vCPUs (AMD EPYC), summing to 38 s.", "Together these used 35 vCPU-minutes."]}}